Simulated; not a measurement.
{"formula": "Pd8Au", "space_group": "I4/mmm", "property": "orbital make-up of the electronic states", "method": {"name": "r²SCAN, with Löwdin's projections of the states", "program": "our DFT code", "known_error": "In our tests on 61 crystals, our DFT code and VASP agreed within 0.05 eV on a centre and 1 point on a share nine times in ten, but another choice of orbitals often changes a share by 10 to 60% of itself, and typically moves a centre by 0.1 eV, or by 0.3 for an early metal's d and 0.7 for a metal's p."}, "notes": ["Our DFT code projects the states on free atoms' orbitals, made orthogonal by Löwdin's method, and our own script averages over energy, so counts and shares are approximate.", "A shell's centre is the mean energy of the middle 80% of its filled states, over all its element's atoms, and its marks are the means around their 10% and 90% points. Its count includes its share of the bonds, so a formally empty shell has one too.", "Energies are from the Fermi level, and states are counted down to −12 eV. A shell may have gaps between its marks, so its centre is a mean and needn't be a level. Weight in a distant band can pull a mark far out, and the centre too.", "Densities of states are of both spins, and are converged to about 5%, except beside narrow peaks and in dips. Those at the Fermi level are averaged over about 0.1 eV, so beside a steep edge they take in its tail.", "The rest of the states lies in shells that aren't named, such as most elements' outer s, or in no orbital, as between the atoms. Most metals' empty p shells aren't projected on, so their neighbours' counts and shares take in part of that weight.", "These states are calculated without spin–orbit coupling, which would split Au 5d."], "caution": "The crystal's structure or ground state is in some doubt; see the notes after the results.", "structure": {"cell": {"a": 8.348, "c": 3.935}, "sites": [["Pd", "8h", 0.3318, 0.3318, 0], ["Pd", "8i", 0.3349, 0, 0], ["Au", "2a", 0, 0, 0]], "relaxed_in": "r²SCAN", "starting_structure": "a calculated one from the Alexandria database"}, "values": {"filled_shells": {"Pd 4d": {"electrons_per_atom": 9.3, "centre_eV": -2.44, "lower_mark_eV": -4.6, "upper_mark_eV": -0.5}, "Au 5d": {"electrons_per_atom": 9.7, "centre_eV": -4.11, "lower_mark_eV": -5.4, "upper_mark_eV": -1.3}}, "states_at_the_fermi_level_per_eV_per_atom": 1.53, "mean_states_per_eV_per_atom_in_ranges_from_the_fermi_level": {"−1.5 to 0 eV": 1.82, "−0.3 to 0 eV": 1.78, "0 to 0.3 eV": 0.99, "0 to 1.5 eV": 0.43}, "shares_at_the_fermi_level_percent": {"Pd 4d": 91, "Au 5d": 4, "the rest": 5}, "states_at_the_fermi_level_per_eV_per_atom_of_its_element": {"Pd 4d": 1.56, "Au 5d": 0.56}}, "ground_state": {"method": "r²SCAN", "program": "our DFT code", "energy_above_hull_meV_per_atom": 7, "magnetic_order": "ferromagnetic"}, "notes_on_the_results": {"notes": ["Within 1.5 eV of the Fermi level the density of states, per eV and atom and averaged over about 0.1 eV, is highest (2.29) at −0.40 eV. Within 1.5 eV of the Fermi level it is lowest (0.23) at +0.95 eV.", "The remaining notes are on the crystal's structure and ground state.", "DFT often gives a metal weak moments that the real one lacks, so this one's may not be real."]}, "run_times": {"this_property": ["Our DFT code, r²SCAN single point with density of states, 2 runs (9 atoms, 18×18×18 k-mesh for the density of states, spin-polarised): 87 s (10×10×10 k-mesh) and 2.3 min (15×15×15 k-mesh) on 16 vCPUs (AMD EPYC)."]}}